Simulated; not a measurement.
{"material": "amorphous SiO₂/largely crystalline HfO₂ with an oxide layer of 75% Rb and 25% Ge", "family": "dipole layers between amorphous silica and largely crystalline hafnia", "design": {"dopant": "Rb", "codopant": "Ge", "share": 25}, "added_cations_1e14_per_cm2": {"Ge": 1.81, "Rb": 5.44}, "method": "Learned potentials made this structure. NEP89 quenched the two films, and PET-MAD relaxed them, and then, with every mass set to 25 u, melted the middle of the stack at 5000 K, held it at 3200 K for 4.5 ps, cooled it to 1400 K in 9 ps and then to 100 K, and relaxed it. r²SCAN at 500 eV (PAW, Γ point, dipole correction) then relaxed it for up to 12 steps, towards 0.12 eV/Å. Atoms tagged 0 stayed where the potentials put them, and those tagged 2 moved as one body. The undoped stacks' and crystalline oxides' values were calculated beforehand in the DFT code, with the same PAW files. A threshold shift is the vacuum step of a blank, which is the same stack with a layer of HfO₂, less this stack's.", "check_against_measurements": "This method missed its check: for six elements, differences between mean shifts were 0.32 V off, where 0.25 was allowed and predicting no change gives 0.44. That supports a large change's direction, and not its size. The other quantities are unchecked. No measured shift was compared for Ge. No measured shift was compared for Rb.", "limits": "There is no silicon channel, gate metal or fixed charge, and the layer was put at the interface by hand. The potentials have no explicit long-range electrostatics. PET-MAD's energies favour large dipoles more than r²SCAN's do, so it probably exaggerates differences between layers. The slab's free faces can set its gap. The melt's height is fixed by an assumed volume for each oxide, which the added thickness mostly repeats.", "note": "This is one small glass. Its step scatters from glass to glass by 0.6 to 1.2 V, depending on the layer, so only the mean of many is a prediction. A state's shares are as the DFT code divides it among the atoms, and another division would give other shares.", "zero_of_the_shifts": "The blank only adds HfO₂ to HfO₂, which should shift nothing, yet its vacuum step lies 0.26 ± 0.05 V from that of the stack with no layer, for an unknown cause. So the zero of these shifts is unsure by about that much, and those from the blank were mostly more negative than the measured ones.", "threshold_shift_of_all_cells_V": {"mean": -1.638, "standard_error": 0.102, "cells": 123, "mean_from_the_stack_with_no_layer": -1.373}, "r2SCAN": {"vacuum_step_hafnia_less_silica_eV": 0.516, "slab_gap_eV": 3.285, "highest_filled_state_shares": {"O": 0.95, "Si": 0.0, "Hf": 0.05, "Rb": 0.0, "Ge": 0.0}, "lowest_empty_state_shares": {"O": 0.55, "Si": 0.01, "Hf": 0.1, "Rb": 0.05, "Ge": 0.29}, "threshold_shift_V": -2.206, "largest_force_left_eV_per_angstrom": 1.166, "dopants": {"Ge": {"effective_coordination_number": 3.94, "oxygen_bond_angstrom": 1.763, "share_of_its_oxygens_on_Si": 0.0, "share_of_its_oxygens_on_Hf": 0.86}, "Rb": {"effective_coordination_number": 6.49, "oxygen_bond_angstrom": 2.975, "share_of_its_oxygens_on_Si": 0.49, "share_of_its_oxygens_on_Hf": 0.54}}, "Si_O_Si_bridges": 47, "oxygens_on_one_Si": 3, "O_O_bonds": 0}, "structure_from_the_learned_potentials": {"cell_angstrom": [10.5, 10.5, 29.0], "elements": "O O O O O O O O O Si O O Si Si O Si Si Si O O O O O O O Si O O O O O Si O O O O O O O O O O Si Si Si O Si O O O Si O O O Si Si O O Si Si Si O Si O Si Si O O Si O Si Si O Hf O O O O O O O Hf Hf O O O Hf Hf O Hf O O O Hf Hf O Hf O O O Hf O O O O O O Hf O O O O Hf O O Hf O Hf Hf O O O O Hf O Hf O O O O O Hf O Hf Hf O Hf Hf O Hf O Hf O O O Rb Ge O O Rb Ge Rb O Rb Rb O Rb O O", "tags": "100100010010101110101101110110001101111000110010000000101110111110110000222121121221112121122211111112121211212221111122122112111222221221222122111111111111111", "positions_angstrom": [[2.559, 2.169, 10.23], [7.977, 2.748, 6.716], [0.426, 9.484, 7.299], [3.574, 9.344, 18.785], [2.584, 2.646, 5.589], [4.185, 0.449, 6.05], [9.515, 9.741, 5.112], [1.676, 5.734, 9.736], [2.039, 4.202, 7.615], [7.746, 1.691, 7.912], [1.316, 7.472, 11.589], [6.371, 1.012, 7.455], [2.334, 0.847, 9.341], [0.568, 9.525, 5.672], [5.759, 4.263, 12.987], [5.259, 4.907, 9.488], [1.887, 5.898, 11.377], [9.56, 9.828, 8.086], [6.23, 0.028, 10.193], [1.297, 8.131, 5.175], [8.706, 6.058, 9.97], [3.528, 10.325, 9.657], [8.597, 4.931, 5.475], [9.284, 7.554, 12.211], [7.557, 2.197, 9.441], [3.434, 3.157, 11.172], [0.085, 3.268, 6.087], [7.991, 5.316, 12.32], [5.882, 5.736, 10.711], [8.351, 9.051, 7.331], [9.152, 0.88, 7.916], [5.559, 10.349, 6.708], [4.127, 2.341, 12.408], [0.132, 5.314, 11.775], [2.138, 6.81, 7.351], [0.836, 0.457, 9.918], [9.539, 9.255, 9.602], [6.741, 1.97, 11.984], [2.387, 4.265, 11.692], [9.245, 4.48, 8.059], [2.243, 1.184, 7.741], [7.773, 6.522, 7.426], [9.215, 6.074, 11.533], [4.454, 7.719, 12.078], [9.147, 3.828, 6.551], [1.614, 5.299, 5.292], [5.627, 2.642, 13.019], [8.038, 7.598, 5.089], [1.598, 0.23, 5.339], [6.657, 4.666, 8.686], [1.607, 3.85, 6.097], [4.051, 5.562, 8.609], [10.165, 6.702, 6.455], [6.602, 9.758, 5.568], [7.262, 1.184, 10.684], [1.216, 6.734, 6.016], [4.151, 8.848, 13.122], [5.832, 6.958, 12.83], [4.986, 9.582, 9.578], [2.69, 1.112, 6.172], [6.37, 5.551, 12.232], [3.45, 6.447, 11.796], [10.105, 10.259, 10.744], [4.92, 8.308, 10.557], [0.291, 8.136, 12.613], [8.066, 5.465, 8.606], [4.648, 3.567, 10.161], [0.13, 9.718, 12.162], [8.619, 6.443, 6.053], [5.19, 9.317, 7.94], [2.451, 5.576, 8.363], [8.099, 9.102, 5.719], [5.532, 3.934, 22.093], [4.062, 7.434, 23.481], [2.766, 2.187, 23.856], [0.506, 7.24, 18.228], [5.208, 9.184, 23.906], [6.592, 5.575, 20.319], [9.794, 0.328, 18.444], [8.061, 3.935, 21.903], [7.79, 3.975, 15.456], [6.648, 5.684, 22.384], [1.398, 2.187, 22.381], [9.436, 2.758, 19.885], [9.424, 5.439, 20.052], [1.358, 9.012, 20.176], [1.399, 9.186, 22.378], [8.53, 5.363, 16.574], [10.46, 2.184, 23.907], [2.462, 0.437, 19.707], [8.045, 0.397, 15.973], [2.767, 9.189, 23.853], [2.765, 5.69, 23.854], [4.062, 0.434, 23.483], [7.81, 4.118, 19.547], [4.249, 1.167, 19.628], [10.087, 7.303, 19.972], [5.873, 2.013, 14.451], [9.688, 4.249, 17.865], [1.76, 3.936, 18.015], [5.378, 10.375, 18.656], [2.812, 7.436, 21.896], [0.659, 7.929, 14.145], [5.207, 5.683, 23.906], [6.19, 9.093, 20.195], [8.016, 5.687, 23.86], [6.961, 2.28, 20.321], [6.866, 1.981, 16.323], [0.282, 3.936, 22.094], [8.924, 7.426, 16.238], [0.283, 7.436, 22.093], [10.46, 9.186, 23.906], [9.313, 7.435, 23.486], [5.3, 0.962, 16.955], [1.988, 0.76, 17.746], [6.325, 7.309, 19.202], [8.609, 8.294, 19.128], [0.565, 7.583, 16.136], [4.061, 3.933, 23.484], [8.062, 0.436, 21.902], [7.294, 5.852, 17.979], [8.018, 2.187, 23.861], [8.063, 7.434, 21.902], [0.555, 4.034, 19.709], [1.448, 5.836, 20.224], [6.649, 2.186, 22.386], [4.425, 6.776, 18.852], [7.368, 0.339, 18.496], [1.493, 2.228, 20.252], [2.812, 0.436, 21.897], [5.534, 0.436, 22.094], [9.314, 0.434, 23.485], [0.283, 0.436, 22.09], [1.397, 5.687, 22.38], [2.612, 7.608, 18.826], [5.208, 2.184, 23.911], [6.65, 9.185, 22.383], [8.501, 1.034, 19.938], [5.536, 7.434, 22.093], [9.312, 3.935, 23.488], [8.017, 9.188, 23.859], [8.347, 9.342, 17.326], [2.809, 3.936, 21.899], [10.459, 5.686, 23.908], [0.267, 2.192, 16.119], [3.384, 0.174, 15.021], [0.402, 0.657, 17.132], [6.428, 8.61, 17.503], [0.044, 9.604, 16.341], [4.29, 3.887, 19.408], [0.565, 3.845, 16.775], [0.045, 3.225, 9.985], [7.16, 3.158, 17.908], [9.451, 2.999, 13.563], [4.844, 6.931, 15.65], [8.802, 0.709, 11.118], [7.142, 9.443, 13.595], [2.463, 7.63, 16.789], [0.24, 5.262, 15.756]]}, "structure_after_r2SCAN": {"cell_angstrom": [10.5, 10.5, 29.0], "elements": "O O O O O O O O O Si O O Si Si O Si Si Si O O O O O O O Si O O O O O Si O O O O O O O O O O Si Si Si O Si O O O Si O O O Si Si O O Si Si Si O Si O Si Si O O Si O Si Si O Hf O O O O O O O Hf Hf O O O Hf Hf O Hf O O O Hf Hf O Hf O O O Hf O O O O O O Hf O O O O Hf O O Hf O Hf Hf O O O O Hf O Hf O O O O O Hf O Hf Hf O Hf Hf O Hf O Hf O O O Rb Ge O O Rb Ge Rb O Rb Rb O Rb O O", "tags": "100100010010101110101101110110001101111000110010000000101110111110110000222121121221112121122211111112121211212221111122122112111222221221222122111111111111111", "positions_angstrom": [[2.507, 2.293, 10.143], [7.977, 2.748, 6.716], [0.426, 9.484, 7.299], [2.849, 9.526, 18.79], [2.584, 2.646, 5.589], [4.185, 0.449, 6.05], [9.515, 9.741, 5.112], [1.625, 5.738, 9.705], [2.039, 4.202, 7.615], [7.746, 1.691, 7.912], [1.25, 7.524, 11.54], [6.371, 1.012, 7.455], [2.328, 0.916, 9.344], [0.568, 9.525, 5.672], [5.629, 4.29, 12.744], [5.266, 4.953, 9.504], [1.794, 5.942, 11.347], [9.56, 9.828, 8.086], [6.247, 0.006, 10.171], [1.297, 8.131, 5.175], [8.721, 6.108, 9.924], [3.563, 10.449, 9.659], [8.597, 4.931, 5.475], [9.228, 7.663, 12.121], [7.516, 2.212, 9.43], [3.363, 3.231, 11.148], [0.085, 3.268, 6.087], [7.913, 5.432, 12.239], [5.881, 5.86, 10.662], [8.351, 9.051, 7.331], [9.152, 0.88, 7.916], [5.559, 10.349, 6.708], [4.001, 2.332, 12.358], [0.071, 5.4, 11.77], [2.138, 6.81, 7.351], [0.832, 0.512, 9.9], [9.547, 9.293, 9.606], [6.635, 1.952, 11.968], [2.306, 4.311, 11.697], [9.245, 4.48, 8.059], [2.243, 1.184, 7.741], [7.773, 6.522, 7.426], [9.161, 6.168, 11.502], [4.322, 7.764, 12.014], [9.147, 3.828, 6.551], [1.614, 5.299, 5.292], [5.49, 2.696, 12.934], [8.038, 7.598, 5.089], [1.598, 0.23, 5.339], [6.657, 4.666, 8.686], [1.607, 3.85, 6.097], [4.051, 5.562, 8.609], [10.165, 6.702, 6.455], [6.602, 9.758, 5.568], [7.226, 1.196, 10.677], [1.216, 6.734, 6.016], [3.933, 8.926, 12.982], [5.667, 7.032, 12.799], [4.966, 9.616, 9.569], [2.69, 1.112, 6.172], [6.294, 5.66, 12.226], [3.363, 6.468, 11.72], [10.092, 10.33, 10.727], [4.83, 8.327, 10.5], [0.233, 8.216, 12.557], [8.066, 5.465, 8.606], [4.628, 3.638, 10.195], [0.137, 9.802, 12.128], [8.619, 6.443, 6.053], [5.19, 9.317, 7.94], [2.451, 5.576, 8.363], [8.099, 9.102, 5.719], [4.901, 4.169, 21.955], [3.432, 7.67, 23.342], [2.136, 2.423, 23.717], [-0.16, 7.549, 18.101], [4.578, 9.419, 23.768], [5.973, 5.731, 20.176], [9.086, 0.522, 18.174], [7.431, 4.171, 21.765], [7.034, 5.448, 14.924], [6.018, 5.919, 22.246], [0.767, 2.422, 22.242], [8.782, 2.956, 19.632], [8.8, 5.682, 19.892], [0.637, 9.227, 20.078], [0.768, 9.421, 22.24], [8.031, 6.019, 16.397], [9.829, 2.419, 23.769], [1.796, 0.684, 19.607], [7.458, 0.438, 15.844], [2.137, 9.424, 23.715], [2.135, 5.925, 23.716], [3.431, 0.669, 23.345], [7.197, 4.374, 19.234], [3.601, 1.376, 19.475], [9.443, 7.572, 19.881], [5.774, 2.281, 14.432], [8.94, 4.514, 17.669], [1.074, 4.246, 17.921], [4.634, 10.468, 18.584], [2.182, 7.671, 21.758], [0.533, 8.028, 14.094], [4.576, 5.919, 23.768], [5.576, 9.359, 20.088], [7.386, 5.922, 23.721], [6.338, 2.558, 20.121], [6.115, 1.813, 16.438], [-0.349, 4.172, 21.956], [8.447, 7.991, 16.122], [-0.348, 7.672, 21.955], [9.83, 9.421, 23.768], [8.682, 7.671, 23.348], [4.47, 0.874, 16.756], [1.341, 1.152, 17.716], [5.705, 7.491, 19.182], [7.976, 8.636, 19.126], [0.174, 7.976, 16.086], [3.43, 4.169, 23.346], [7.432, 0.671, 21.763], [6.739, 6.194, 17.902], [7.388, 2.423, 23.722], [7.433, 7.67, 21.763], [-0.112, 4.261, 19.608], [0.825, 6.105, 20.074], [6.019, 2.421, 22.248], [3.811, 6.983, 18.874], [6.596, 0.697, 18.282], [0.835, 2.478, 20.14], [2.181, 0.671, 21.759], [4.903, 0.671, 21.955], [8.684, 0.67, 23.346], [-0.347, 0.671, 21.951], [0.767, 5.923, 22.242], [1.965, 7.744, 18.857], [4.578, 2.42, 23.772], [6.019, 9.421, 22.245], [7.803, 1.262, 19.765], [4.905, 7.67, 21.954], [8.681, 4.17, 23.349], [7.387, 9.423, 23.72], [7.663, 9.513, 17.26], [2.179, 4.171, 21.761], [9.829, 5.921, 23.77], [-0.383, 2.513, 16.02], [2.692, -0.035, 14.832], [-0.186, 0.958, 16.977], [5.78, 8.788, 17.461], [-0.113, 9.992, 16.013], [3.628, 4.088, 19.336], [-0.12, 4.169, 16.682], [-0.04, 3.264, 10.142], [6.436, 3.433, 17.549], [8.609, 3.279, 13.846], [4.449, 6.623, 15.678], [8.774, 0.76, 11.09], [6.891, 9.422, 13.577], [1.986, 7.763, 16.807], [-0.356, 5.598, 15.662]]}, "run_times": ["melt and quench of 2 cells with the learned potential PET-MAD, 64 runs (159 atoms): 2,054 to 6,371 s each on 4 vCPUs (AMD EPYC, Intel Xeon).", "r²SCAN relaxation, 125 runs (159 atoms): 105 to 773 s each on 16 vCPUs (AMD EPYC, Intel Xeon).", "HSE06 single point, 4 runs (159 atoms): 440 to 1,208 s each on 16 vCPUs (AMD EPYC, Intel Xeon)."]}